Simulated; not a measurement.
{"formula": "Sc6Ir7Ga16", "space_group": "Fm-3m", "property": "orbital make-up of the electronic states", "method": {"name": "r²SCAN, with Löwdin's projections of the states", "program": "our DFT code", "known_error": "In our tests on 61 crystals, our DFT code and VASP agreed within 0.05 eV on a centre and 1 point on a share nine times in ten, but another choice of orbitals often changes a share by 10 to 60% of itself, and typically moves a centre by 0.1 eV, or by 0.3 for an early metal's d and 0.7 for a metal's p."}, "notes": ["Our DFT code projects the states on free atoms' orbitals, made orthogonal by Löwdin's method, and our own script averages over energy, so counts and shares are approximate.", "A shell's centre is the mean energy of the middle 80% of its filled states, over all its element's atoms, and its marks are the means around their 10% and 90% points. Its count includes its share of the bonds, so a formally empty shell has one too.", "Energies are from the Fermi level, and states are counted down to −12 eV, or −17 for Sc 3d, Ga 4s and Ga 4p. A shell may have gaps between its marks, so its centre is a mean and needn't be a level. Weight in a distant band can pull a mark far out, and the centre too.", "Densities of states are of both spins, and are converged to about 5%, except beside narrow peaks and in dips. Those at the Fermi level are averaged over about 0.1 eV, so beside a steep edge they take in its tail.", "The rest of the states lies in shells that aren't named, such as most elements' outer s, or in no orbital, as between the atoms. Most metals' empty p shells aren't projected on, so their neighbours' counts and shares take in part of that weight.", "The d shell of Sc is wide enough to take in part of the neighbours' states, so its weight in the filled states and at the Fermi level can be too high.", "These states are calculated without spin–orbit coupling, which would split Ir 5d."], "structure": {"cell": {"a": 12.351}, "sites": [["Sc", "24e", 0.2792, 0, 0], ["Ir", "4a", 0, 0, 0], ["Ir", "24d", 0, 0.25, 0.25], ["Ga", "32f", 0.1244, 0.1244, 0.1244], ["Ga", "32f", 0.3464, 0.3464, 0.3464]], "relaxed_in": "r²SCAN", "starting_structure": "a calculated one from the Materials Project"}, "values": {"filled_shells": {"Sc 3d": {"electrons_per_atom": 1.9, "centre_eV": -2.29, "lower_mark_eV": -6.6, "upper_mark_eV": -0.3}, "Ir 5d": {"electrons_per_atom": 8.0, "centre_eV": -3.3, "lower_mark_eV": -5.6, "upper_mark_eV": -1.4}, "Ga 4s": {"electrons_per_atom": 1.1, "centre_eV": -7.4, "lower_mark_eV": -10.3, "upper_mark_eV": -2.9}, "Ga 4p": {"electrons_per_atom": 2.2, "centre_eV": -4.07, "lower_mark_eV": -8.6, "upper_mark_eV": -0.9}}, "states_at_the_fermi_level_per_eV_per_atom": 0.52, "mean_states_per_eV_per_atom_in_ranges_from_the_fermi_level": {"−1.5 to 0 eV": 0.44, "−0.3 to 0 eV": 0.35, "0 to 0.3 eV": 0.4, "0 to 1.5 eV": 0.43}, "shares_at_the_fermi_level_percent": {"Sc 3d": 38, "Ga 4p": 31, "Ir 5d": 20, "Ga 4s": 7, "the rest": 5}, "states_at_the_fermi_level_per_eV_per_atom_of_its_element": {"Sc 3d": 0.95, "Ir 5d": 0.42, "Ga 4s": 0.063, "Ga 4p": 0.29}}, "ground_state": {"method": "r²SCAN", "program": "our DFT code", "energy_above_hull_meV_per_atom": 58, "magnetic_order": "none"}, "notes_on_the_results": {"notes": ["Within 1.5 eV of the Fermi level the density of states, per eV and atom and averaged over about 0.1 eV, is highest (0.99) at +0.45 eV. It stays above half of that from +0.33 to +0.58 eV. Within 1.5 eV of the Fermi level it is lowest (0.17) at −0.25 eV.", "The remaining notes are on the crystal's structure and ground state.", "Spin–orbit coupling takes the ground state's density of states at the Fermi level from 0.52 to 0.38 per eV per atom."]}, "run_times": {"this_property": ["Our DFT code, r²SCAN single point with density of states (29 atoms, 5×5×5 k-mesh, 9×9×9 k-mesh for the density of states): 39 s on 16 vCPUs (AMD EPYC)."]}}